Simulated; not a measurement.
{"formula": "Y2Ag7", "space_group": "Cmcm", "property": "electric field gradients and quadrupole couplings", "method": {"name": "r²SCAN", "program": "dft", "known_error": "In our tests on 74 crystals, 83 quadrupole couplings of various elements lay typically 10% from the measured ones, and within 25% four times in five, though small ones can be far off."}, "notes": ["The gradients are for atoms at rest. Vzz is the tensor's principal value of largest size. A site's number counts its element's sites in the structure's order."], "caution": "Some of these results are doubtful; see the notes after them.", "structure": {"cell": {"a": 9.397, "b": 5.433, "c": 14.087}, "sites": [["Y", "8f", 0, 0.1943, 0.114], ["Ag", "4c", 0, 0.681, 0.25], ["Ag", "8g", 0.2476, 0.9362, 0.25], ["Ag", "16h", 0.1608, 0.3121, 0.5748]], "relaxed_in": "r²SCAN", "starting_structure": "a calculated one from the Alexandria database"}, "values": {"sites": {"Y": {"Vzz_1e21_V_per_m2": -1.84, "asymmetry": 0.31}, "Ag1": {"Vzz_1e21_V_per_m2": 5.81, "asymmetry": 0.6, "Vzz_axis": "along b"}, "Ag2": {"Vzz_1e21_V_per_m2": -5.53, "asymmetry": 0.27, "Vzz_axis": "at 34° to its shortest bond (to Ag)"}, "Ag3": {"Vzz_1e21_V_per_m2": -4.58, "asymmetry": 0.71, "Vzz_axis": "at 27° to its shortest bond (to Ag)"}}}, "ground_state": {"method": "r²SCAN", "program": "dft", "energy_above_hull_meV_per_atom": 27, "magnetic_order": "none"}, "notes_on_the_results": {"notes": ["By Löwdin's projections, Ag1's d orbitals hold 9.82 electrons, and dxy + dx²−y² − (dxz + dyz)/2 − dz² is +0.02, with z along the axis of Vzz; Ag2's d orbitals hold 9.83 electrons, and dxy + dx²−y² − (dxz + dyz)/2 − dz² is 0.00, with z along the axis of Vzz; Ag3's d orbitals hold 9.81 electrons, and dxy + dx²−y² − (dxz + dyz)/2 − dz² is −0.01, with z along the axis of Vzz. These counts move charge from anions to cations, so they compare only between sites with like neighbours, and to about 0.03 electron. A positive imbalance makes Vzz more positive, but uneven p orbitals, which aren't counted, often outweigh it.", "At Y, a coarser mesh of k-points may change the gradient by up to a quarter, or by 0.04 × 10²¹ V/m² where it is small."]}, "run_times": {"this_property": ["r²SCAN single point with electric field gradients, 2 runs (18 atoms): 19 s (240 k-points) and 33 s (576 k-points) on 16 vCPUs (AMD EPYC).", "r²SCAN single point (18 atoms, 240 k-points): 28 s on 16 vCPUs (AMD EPYC).", "Together these used 21 vCPU-minutes."]}}